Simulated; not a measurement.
{"formula": "Na2AuAs", "space_group": "Cmcm", "property": "electric field gradients and quadrupole couplings", "method": {"name": "r²SCAN", "program": "dft", "known_error": "These runs use's own PAW data, which differ from the ground state's."}, "notes": ["The gradients are for atoms at rest. Vzz is the tensor's principal value of largest size. A coupling is the size of eQVzz/h, for the isotope's tabulated quadrupole moment Q (Stone, IAEA, INDC(NDS)-0833, 2021).", "Spin–orbit coupling is left out, which can move the gradients at and beside Au. In our tests it moved some heavy elements' by next to nothing, and Bi's in Bi₂Se₃ by over half.", "The remaining notes are on the crystal's structure and ground state.", "With spin–orbit coupling a gap in r²SCAN is usually too narrow, so it needn't be nearer the real one than the gap without."], "values": {"sites": {"Na": {"Vzz_1e21_V_per_m2": -0.68, "asymmetry": 0.37, "isotope": "23Na", "quadrupole_coupling_size_MHz": 1.72, "highest_NQR_line_MHz": 0.879}, "Au": {"Vzz_1e21_V_per_m2": -45.5, "asymmetry": 0.51, "Vzz_axis": "towards a neighbouring As", "isotope": "197Au", "quadrupole_coupling_size_MHz": 602, "highest_NQR_line_MHz": 314}, "As": {"Vzz_1e21_V_per_m2": -9.21, "asymmetry": 0.06, "isotope": "75As", "quadrupole_coupling_size_MHz": 69.3, "highest_NQR_line_MHz": 34.7}}}, "structure": {"cell": {"a": 8.792, "b": 7.092, "c": 5.755}, "sites": [["Na", "8g", 0.1792, 0.3464, 0.25], ["Au", "4a", 0, 0, 0], ["As", "4c", 0, 0.71, 0.25]], "relaxed_in": "r²SCAN", "starting_structure": "a calculated one from the Materials Project"}, "ground_state": {"method": "r²SCAN", "program": "dft", "energy_above_hull_meV_per_atom": 0, "magnetic_order": "none"}, "notes_on_the_results": {"notes": ["By Löwdin's projections in the DFT code, Au's d orbitals hold 9.73 electrons, and dxy + dx²−y² − (dxz + dyz)/2 − dz² is +0.17, with z along the axis of Vzz. These counts move charge from anions to cations, so they compare only between sites with like neighbours, and to about 0.03 electron. A positive imbalance makes Vzz more positive, but uneven p orbitals, which aren't counted, often outweigh it.", "The gradient at Au is less sure than the known error says. Those of linear gold(I) were 11 to 38% too small, and those of square-planar gold(III) up to 1.9 mm/s off, most of all where the measured one is near zero.", "The remaining notes are on the crystal's structure and ground state.", "At its size, the gap in r²SCAN is typically 20 to 40% too narrow, by our tests, and can be under half the real one."]}, "run_times": {"this_property": ["r²SCAN single point with electric field gradients (8 atoms, 240 k-points): 10 s on 4 vCPUs (Intel Xeon).", "r²SCAN single point (8 atoms, 240 k-points): 18 s on 4 vCPUs (AMD EPYC).", "Together these used 1.9 vCPU-minutes."]}}